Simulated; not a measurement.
{"formula": "Sc6Ru5", "space_group": "Immm", "property": "relaxed structure and formation energy", "method": {"name": "r²SCAN", "program": "dft", "known_error": "On alloys and other crystals with few anions or none in our tests, it missed measured formation enthalpies by 0.05 eV per atom and volumes by 1.5% on average. Its competing phases and elements may have used any of our builds. Put on one zero, their energies agreed within 0.13 meV per atom in nine of ten, but about one magnetic run in fifty ended in another state."}, "notes": ["A learned potential took the relaxation's first steps, and DFT finished it. No distortion of lower symmetry was looked for, except any that an order of spins or orbitals brings, so the crystal may be unstable against one.", "The hull is built from a list of measured and predicted phases of these elements, in the same method. Most of those were relaxed by a learned potential and then loosely by DFT, which in a few left the potential's cell as it was.", "In our tests the cohesive energies of 22 transition metals missed by 0.4 eV per atom on average, and a compound carries its elements' errors in proportion.", "The states at the Fermi level are averaged over about 0.1 eV.", "A label such as Sc1 counts that element's sites, in the structure's order.", "The formation energy is relative to hcp Sc (ferromagnetic in r²SCAN, unlike the real metal; the moments lower that metal by about 40 meV per Sc atom) and hcp Ru.", "Our list of phases has no other structure of this formula, so none was compared."], "values": {"formation_energy_eV_per_atom": -0.497, "energy_above_hull_meV_per_atom": 67, "cohesive_energy_eV_per_atom": 5.56, "band_gap_eV": 0.0, "states_at_fermi_level_per_eV_per_atom": 0.6, "unenhanced_sommerfeld_coefficient_mJ_per_K2_per_mol_of_atoms": 1.4, "density_g_per_cm3": 6.62, "volume_Å3_per_atom": 17.69, "magnetic_order": "none", "dimensions_of_bonding": 3, "is_polar": false, "nearest_neighbours_Å": {"Sc–Ru": 2.71}, "neighbours": {"Sc1": "6 Ru (2 at 2.71, 2 at 2.76 and 2 at 2.79 Å) and 6 Sc (1 at 3.15, 4 at 3.19 and 1 at 3.24 Å)", "Sc2": "7 Ru at 2.71 to 2.78 Å and 6 Sc (3 at 3.17, 2 at 3.19 and 1 at 3.21 Å)", "Ru1": "8 Sc (4 at 2.75 and 4 at 2.76 Å) and 4 Ru at 3.17 Å [distorted cuboctahedron]", "Ru2": "8 Sc (2 at 2.71, 4 at 2.77 and 2 at 2.78 Å) and 6 Ru (2 at 3.17 and 4 at 3.19 Å)", "Ru3": "8 Sc (2 at 2.71, 4 at 2.78 and 2 at 2.79 Å) and 4 Ru at 3.19 Å"}, "lowest_mixture_of_other_formulas": [{"formula": "Sc5Ru4", "space_group": "I4/mmm", "share_of_atoms": 0.818, "formation_energy_eV_per_atom": -0.565, "structure_is_from": "our own calculations"}, {"formula": "ScRu", "space_group": "Pm-3m", "share_of_atoms": 0.182, "formation_energy_eV_per_atom": -0.559, "structure_is_from": "the Materials Project"}], "energy_above_that_mixture_meV_per_atom": 67}, "structure": {"cell": {"a": 4.531, "b": 6.384, "c": 13.453}, "sites": [["Sc", "4g", 0, 0.2464, 0], ["Sc", "8l", 0, 0.2516, 0.3326], ["Ru", "2b", 0, 0.5, 0.5], ["Ru", "4i", 0, 0, 0.1644], ["Ru", "4j", 0.5, 0, 0.3312]], "relaxed_in": "r²SCAN", "before_relaxation": {"source": "a calculated one from the Alexandria database", "space_group": "Immm", "cell": {"a": 4.565, "b": 6.428, "c": 13.45}, "sites": [["Sc", "4g", 0, 0.2473, 0], ["Sc", "8l", 0, 0.2512, 0.3327], ["Ru", "2b", 0, 0.5, 0.5], ["Ru", "4i", 0, 0, 0.1645], ["Ru", "4j", 0.5, 0, 0.3311]]}}, "notes_on_the_results": {"notes": ["The relaxed crystal is itself among the listed phases, one from Alexandria.", "No lower state came from starting with parallel or opposed spins."]}, "run_times": {"relaxation_and_ground_state": ["The learned potential PET-MAD, first guess at the structure, which DFT may not use (11 atoms): 10 s on 4 vCPUs (AMD EPYC).", "r²SCAN single point, 8 runs (11 atoms): from 7 s (240 k-points, light settings) to 23 s (160 k-points, spin-polarised, light settings) on 4 vCPUs, summing to 1.8 min.", "r²SCAN single point, 4 runs: from 13 s (11 atoms, 480 k-points) to 41 s (22 atoms, 120 k-points, spin-polarised, light settings) on 16 vCPUs, summing to 87 s.", "r²SCAN single point (22 atoms, 120 k-points, spin-polarised, light settings): 3 s on one H100 GPU.", "r²SCAN relaxation (11 atoms, 192 k-points, 6 steps): 17 s on 4 vCPUs (AMD EPYC 9R45).", "r²SCAN relaxation (11 atoms, 480 k-points, 4 steps): 18 s on 16 vCPUs (AMD EPYC).", "r²SCAN single point with band energies (11 atoms, 240 k-points, bands at 220 k-points): 25 s on 4 vCPUs (AMD EPYC 9R45).", "Together these used 39 vCPU-minutes and 3 s of an H100."]}}